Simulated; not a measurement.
{"formula": "Bi2TeSe2", "space_group": "Immm", "property": "band gap under pressure", "method": {"name": "r²SCAN+rVV10, from cells of slightly less and more volume with the shape and atoms relaxed, at 0 K", "program": "dft", "known_error": "In our tests of r²SCAN on nine mostly stiff crystals without moments, the gap's dE/d ln V was on average 1.0 eV from the measured one and its dE/dP 7 meV per GPa, though a soft crystal's error per GPa can be many times that."}, "notes": ["The remaining notes are on the crystal's structure and ground state.", "Without spin–orbit coupling, the gap in r²SCAN+rVV10 of a compound of Pb, Bi or Po can be far wider than the real one, as it is in PbTe and Bi₂Te₃.", "With spin–orbit coupling a gap in r²SCAN+rVV10 is usually too narrow, so it needn't be nearer the real one than the gap without."], "caution": "Some of these results are doubtful; see the notes after them.", "structure": {"cell": {"a": 4.267, "b": 5.841, "c": 13.392}, "sites": [["Bi", "4i", 0, 0, 0.1681], ["Te", "2b", 0, 0.5, 0.5], ["Se", "4j", 0.5, 0, 0.3177]], "relaxed_in": "r²SCAN+rVV10", "starting_structure": "a calculated one from the Alexandria database"}, "values": {"gap_slope_with_pressure_meV_per_GPa": -193, "gap_slope_with_log_volume_eV": 4.24, "least_direct_gap_slope_with_log_volume_eV": 4.24, "hydrostatic_bulk_modulus_GPa": 22.0}, "ground_state": {"method": "r²SCAN+rVV10", "program": "dft", "energy_above_hull_meV_per_atom": 110, "band_gap_eV": 0.48, "band_gap_with_spin_orbit_eV": 0.0, "magnetic_order": "none"}, "notes_on_the_results": {"notes": ["With 2% less and more volume (steps of 0.02 in ln V), and the shape and atoms relaxed, the pressure changes by +0.44 and −0.44 GPa, which is a bulk modulus of 22.0 GPa. Each 1% of volume changes a by 0.15%, b by 0.05% and c by 0.80%.", "The r²SCAN+rVV10 gap changes by −85 meV when squeezed and by +85 meV when stretched, so dE/d ln V is 4.24 eV and dE/dP is −192.6 meV per GPa.", "The gap stays direct, so the least direct gap has nearly the same slope.", "Spin–orbit coupling closes the gap in r²SCAN+rVV10, so these values, which leave it out, may be far off.", "The remaining notes are on the crystal's structure and ground state.", "Another structure of this formula, one from the Materials Project in space group R3m, lies 109 meV per atom below the crystal."]}, "run_times": {"this_property": ["r²SCAN+rVV10 relaxation in a fixed cell, 6 runs (5 atoms, 240 k-points): from 7 s (1 step) to 12 s (4 steps) on 16 vCPUs (AMD EPYC), summing to 55 s.", "r²SCAN+rVV10 single point with band energies, 3 runs (5 atoms, 144 k-points, bands at 60 k-points): 13 to 16 s each on 4 vCPUs (AMD EPYC), summing to 44 s.", "Together these used 18 vCPU-minutes."]}}